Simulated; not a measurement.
{"formula": "Al2O3", "space_group": "R-3c", "property": "a dopant's or impurity's charge states, levels and formation energy", "of": {"defect": "Cr on Al's site"}, "series": ["Guests on Al's site in Al2O3 (R-3c)", "Cr on Al's site in different crystals"], "results": {"r²SCAN": {"method": {"name": "r²SCAN supercell at one k-point, searched from several starting structures in PBEsol, corrected for its size, and set against HSE06's band edges, with the energies of the states that are stable or nearly so from a larger supercell of 190 atoms", "program": "VASP 6.6.1 for the supercells and the alignment of the band edges, and our DFT code for the host's permittivities, gap in HSE06 and competing phases, with our own scripts for the search, the relaxations and the size correction", "known_error": "As it's run here, against 45 measured levels of 3d metals on a site (19 in Si or Ge), this method was 0.21 eV off on average, or 17% of the gap (101% at worst), and mostly too high, where guessing mid-gap is 24% off. Any that it didn't find in the gap (8) count as at its edge. That missed our pass mark, since it often mistook the change from one guest to another. As it's run here, 30 levels of 3d metals were 0.19 eV from measured ones on average, or 22% of their mean depth, and mostly too high. Any that it didn't find in the gap (1) count as at its edge. The tests of the method as it's run here weren't blind: the calculation, and our rules for which values count, were refined after results on those cases had been seen, though nothing was fitted to them. With earlier builds and no larger supercell, a blind test passed our mark on 28 levels of Ti to Cu, nearly all in tetrahedral semiconductors, whose depths were 0.18 eV from measured ones on average (21% of the mean depth), though both in gaps of over 3.5 eV were 0.8 eV too high. Formation energies were checked only for 8 interstitial 3d metals in Si, and were 0.43 eV (16%) from measured ones on average, and mostly too low.", "formation_energies": "They are VASP's, all lowered by 0.07 eV, which is our DFT code's difference from it on single points at a charge of 0, each with its own elements. That is because VASP's PAW files here are lighter."}, "values": {"host_band_gap_in_HSE06_eV": 8.11, "stable_charges": [3, 2, 1, 0, -1, -2], "transition_levels": [{"charges": "+3/+2", "above_valence_band_eV": 0.35, "below_conduction_band_eV": 7.75}, {"charges": "+2/+1", "above_valence_band_eV": 0.86, "below_conduction_band_eV": 7.25}, {"charges": "+1/0", "above_valence_band_eV": 1.97, "below_conduction_band_eV": 6.14}, {"charges": "0/-1", "above_valence_band_eV": 6.38, "below_conduction_band_eV": 1.73}, {"charges": "-1/-2", "above_valence_band_eV": 7.85, "below_conduction_band_eV": 0.26}], "formation_energy_with_fermi_level_at_valence_band_top_eV": {"+3": -2.92, "+2": -2.56, "+1": -1.7, "0": 0.27, "-1": 6.65, "-2": 14.5}, "formation_energy_with_fermi_level_in_mid_gap_eV": 0.27, "growth_for_these_energies": {"favours_the_defect": "most", "chemical_potentials_from_elements_at_0_K_eV": {"Cr": 0.0, "Al": -2.13}, "in_equilibrium_with": ["solid Cr₂O₃ from the Materials Project"]}, "unpaired_electrons": {"+3": 0, "+2": 1, "+1": 2, "0": 3, "-1": 4, "-2": 5}, "capture_of_a_carrier": {"charge_before": 1, "captures": "electron", "zero_phonon_line_eV": 6.14, "relaxation_energy_eV": 1.1, "mean_phonon_energy_meV": 94, "huang_rhys_factor": 11.7, "classical_barrier_to_nonradiative_capture_eV": 5.8, "emission_peak_if_radiative_eV": 5.04, "emission_width_at_300_K_eV": 0.78}, "further_charges_may_be_stable": true}, "bader_charges": {"method": "Bader's partition of r²SCAN's density in our DFT code, on VASP's structures and spins, in units of e. They are usually much smaller than formal charges.", "by_the_cell's_charge": {"+3": {"guest": 2.29, "atom_that_it_replaces": 2.6, "nearest_neighbours": [{"element": "O", "count": 6, "mean_charge": -1.32, "in_the_perfect_crystal": -1.73}]}, "+2": {"guest": 2.21, "atom_that_it_replaces": 2.6, "nearest_neighbours": [{"element": "O", "count": 6, "mean_charge": -1.42, "in_the_perfect_crystal": -1.73}]}, "+1": {"guest": 2.09, "atom_that_it_replaces": 2.6, "nearest_neighbours": [{"element": "O", "count": 6, "mean_charge": -1.52, "in_the_perfect_crystal": -1.73}]}, "0": {"guest": 1.85, "atom_that_it_replaces": 2.6, "nearest_neighbours": [{"element": "O", "count": 6, "mean_charge": -1.61, "in_the_perfect_crystal": -1.73}]}, "−1": {"guest": 1.45, "atom_that_it_replaces": 2.6, "nearest_neighbours": [{"element": "O", "count": 6, "mean_charge": -1.68, "in_the_perfect_crystal": -1.73}]}, "−2": {"guest": 0.91, "atom_that_it_replaces": 2.6, "nearest_neighbours": [{"element": "O", "count": 3, "mean_charge": -1.72, "in_the_perfect_crystal": -1.73}]}}}, "second_code": {"method": "Our DFT code repeated the stable states in r²SCAN as single points on VASP's structures and spins, with its own PAW files and its own energies of the elements. It then searched each for a lower electronic state, with the spin free and the atoms held. The structures, the band edges, any change in a larger supercell and any hydrogen-like estimate are taken from the first calculation, so those aren't checked.", "levels_above_valence_band": {"(+3/+2)": {"VASP_eV": 0.35, "dft_eV": 0.38, "difference_as_percent_of_the_gap": 0.3}, "(+2/+1)": {"VASP_eV": 0.86, "dft_eV": 0.88, "difference_as_percent_of_the_gap": 0.2}, "(+1/0)": {"VASP_eV": 1.97, "dft_eV": 1.98, "difference_as_percent_of_the_gap": 0.1}, "(0/−1)": {"VASP_eV": 6.38, "dft_eV": 6.39, "difference_as_percent_of_the_gap": 0.1}, "(−1/−2)": {"VASP_eV": 7.85, "dft_eV": 7.83, "difference_as_percent_of_the_gap": -0.2}}, "formation_energy_from_the_elements_in_mid_gap": {"VASP_eV": 2.47, "dft_eV": 2.4, "difference_as_percent": -2.9}, "search_by_charge": {"+3": "It found no state more than 0.05 eV lower.", "+2": "It found no state more than 0.05 eV lower.", "+1": "It found no state more than 0.05 eV lower.", "0": "It found no state more than 0.05 eV lower.", "−1": "It found no state more than 0.05 eV lower.", "−2": "It found no state more than 0.05 eV lower."}}, "g0w0": {"method": "Our DFT code ran G₀W₀ from r²SCAN, without spin–orbit coupling, on the host's own cell, with a k-mesh of 3×3×3, and on the defect's closed shells, with the supercell's 80 sites and one k-point. A closed shell's quasiparticle gives the level with the atoms held, and our own code corrects that for the cell's size, taking its charge as a point. VASP's energy of the relaxation that follows is added where an electron leaves, and subtracted where one arrives. A level that takes several electrons at once is the mean of its steps. These levels weren't converged in the cell's size or checked against measurements, and a d or f level can depend strongly on the functional from which G₀W₀ starts.", "host's_gap_eV": 9.68, "levels": {"(+3/+2)": {"r²SCAN's_level_as_percent_of_HSE06's_gap": 4, "G₀W₀'s_level_above_its_valence_band_eV": 0.78, "as_percent_of_its_gap": 8, "steps": [{"from_charge": 3, "to_charge": 2, "G₀W₀'s_level_with_the_atoms_held_eV": 1.6, "r²SCAN's_relaxation_energy_eV": 0.83, "change_in_a_larger_supercell_eV": 0.02}]}}}}, "HSE06": {"method": {"name": "HSE06 supercell at one k-point, with the atoms relaxed from where r²SCAN left them after a search in PBEsol, and corrected for its size, with r²SCAN's changes of energy in a larger supercell of 190 atoms", "program": "Our DFT code, after the semilocal runs in VASP 6.6.1, with our own scripts for the search, the relaxations and the size correction", "known_error": "As it's run here, against 45 measured levels of 3d metals on a site (19 in Si or Ge), this method was 0.18 eV off on average, or 16% of the gap (101% at worst), where guessing mid-gap is 24% off. Any that it didn't find in the gap (7) count as at its edge. That missed our pass mark, since it often mistook the change from one guest to another. As it's run here, 30 levels of 3d metals were 0.18 eV from measured ones on average, or 21% of their mean depth. Any that it didn't find in the gap (5) count as at its edge. The tests of the method as it's run here weren't blind: the calculation, and our rules for which values count, were refined after results on those cases had been seen, though nothing was fitted to them."}, "values": {"host_band_gap_eV": 8.12, "stable_charges": [2, 1, 0, -1, -2], "transition_levels": [{"charges": "+2/+1", "above_valence_band_eV": 0.21, "below_conduction_band_eV": 7.91}, {"charges": "+1/0", "above_valence_band_eV": 1.5, "below_conduction_band_eV": 6.62}, {"charges": "0/-1", "above_valence_band_eV": 5.93, "below_conduction_band_eV": 2.19}, {"charges": "-1/-2", "above_valence_band_eV": 7.78, "below_conduction_band_eV": 0.34}], "capture_of_a_carrier": {"charge_before": -1, "captures": "hole", "zero_phonon_line_eV": 5.93, "relaxation_energy_eV": 1.66, "mean_phonon_energy_meV": 78, "huang_rhys_factor": 21.3, "classical_barrier_to_nonradiative_capture_eV": 2.75, "emission_peak_if_radiative_eV": 4.27, "emission_width_at_300_K_eV": 0.89}}}, "DD-RSH-CAM": {"method": {"name": "DD-RSH-CAM supercell at one k-point, with the atoms relaxed from where r²SCAN left them after a search in PBEsol, and corrected for its size, with r²SCAN's changes of energy in a larger supercell of 190 atoms", "program": "Our DFT code, after the semilocal runs in VASP 6.6.1, with our own scripts for the search, the relaxations and the size correction", "known_error": "As it's run here, against 42 measured levels of 3d metals on a site (19 in Si or Ge), this method was 0.23 eV off on average, or 19% of the gap (89% at worst), where guessing mid-gap is 24% off. Any that it didn't find in the gap (7) count as at its edge. That missed our pass mark, since it often mistook the change from one guest to another. It gave no value for 3 more. As it's run here, 27 levels of 3d metals were 0.44 eV from measured ones on average, or 51% of their mean depth. We count that as a miss. Any that it didn't find in the gap (7) count as at its edge. It gave no value for 3 more, which may be the harder ones. The tests of the method as it's run here weren't blind: the calculation, and our rules for which values count, were refined after results on those cases had been seen, though nothing was fitted to them."}, "values": {"host_band_gap_eV": 9.99, "stable_charges": [2, 1, 0, -1, -2], "transition_levels": [{"charges": "+2/+1", "above_valence_band_eV": 0.95, "below_conduction_band_eV": 9.04}, {"charges": "+1/0", "above_valence_band_eV": 1.91, "below_conduction_band_eV": 8.08}, {"charges": "0/-1", "above_valence_band_eV": 6.92, "below_conduction_band_eV": 3.07}, {"charges": "-1/-2", "above_valence_band_eV": 9.37, "below_conduction_band_eV": 0.62}], "capture_of_a_carrier": {"charge_before": -1, "captures": "hole", "zero_phonon_line_eV": 6.92, "relaxation_energy_eV": 1.71, "mean_phonon_energy_meV": 80, "huang_rhys_factor": 21.3, "classical_barrier_to_nonradiative_capture_eV": 3.98, "emission_peak_if_radiative_eV": 5.21, "emission_width_at_300_K_eV": 0.91}}}}, "agreement": "The functionals r²SCAN, HSE06 and DD-RSH-CAM agree that this defect can turn positive (a donor level) or negative (an acceptor level), but not on its charges: in r²SCAN it is stable at a charge of +3, +2, +1, 0, −1 and −2; in HSE06 and DD-RSH-CAM at +2, +1, 0, −1 and −2. A level counts here however deep it is, and needn't dope the crystal. Further charges may be stable in r²SCAN. Of the levels that can be compared, (0/−1) differs most: r²SCAN, HSE06 and DD-RSH-CAM put it 79%, 73% and 69% of the way up their gaps, and differ by 10% of the gap. These results aren't independent: the hybrids start from r²SCAN's structures and spins, or from each other's, and try no other charge, and r²SCAN takes HSE06's band edges.", "formation_energy_from_the_elements_in_mid_gap": {"about": "The guest comes from its element at 0 K, and any atom that it replaces returns to its own, so no compound limits their chemical potentials. The Fermi level is in the middle of HSE06's gap, and each method has its own lowest charge there. The elements have r²SCAN's structures and magnetic orders in each method, but for weak moments and moves worth under 0.05 eV, and any change that r²SCAN found in a larger supercell is added in each. Unless it's noted otherwise, the r²SCAN and rev-vdW-DF2 values are VASP's, shifted by our DFT code's difference from it on single points in r²SCAN. The HSE06 value comes from the same code and supercells as its levels, with no dispersion forces. The rev-vdW-DF2 value comes from single points in VASP on r²SCAN's structures and spins, at each charge within 0.5 eV of the lowest in r²SCAN. HSE06's and rev-vdW-DF2's formation energies haven't been checked against measurements. HSE06's value rests on elemental Cr, and a hybrid is poorly suited to a magnetic metal.", "r²SCAN": {"program": "VASP, shifted towards our DFT code", "charge": 0, "energy_eV": 2.4}, "HSE06": {"program": "our DFT code", "charge": 0, "energy_eV": 2.12, "by_charge_with_fermi_level_at_valence_band_top_eV": {"+2": 0.41, "+1": 0.62, "0": 2.12, "−1": 8.05, "−2": 15.83}}, "rev-vdW-DF2": {"program": "VASP, shifted towards our DFT code", "charge": 0, "energy_eV": 3.0}, "agreement": {"on_the_sign": "they agree", "spread_eV": 0.88, "spread_as_percent_of_the_mean_size": 35}}, "explaining_quantities": {"about": "These are for the first supercell, and the charges that came out stable, except those whose energy is only an estimate. Each functional relaxes from the last one's structure, and stops once it's predicted to gain under 8 meV more (16 in r²SCAN, after its first step), so distances may be a few hundredths of an Å off its own minimum, or still the last one's. One k-point can split bonds that should be equal, by as much as 6% for a soft centre in a narrow gap, and so a splitting of that size doesn't show a real distortion. A guest's move off its site may be false too. Orbitals are Kohn–Sham ones at the supercell's one k-point, which misses the band edges, and count from that functional's own valence-band top with no correction for the cell's charge, so they aren't transition levels. The nearest atoms needn't all be bonded.", "host_band_edges_on_r²SCAN's_structure_with_the_mean_potentials_aligned": {"r²SCAN": {"valence_band_top_eV": 0.0, "conduction_band_bottom_eV": 7.15}, "HSE06": {"valence_band_top_eV": -0.88, "conduction_band_bottom_eV": 7.23}}, "host_static_permittivity_in_r²SCAN_principal_values": [9.4, 9.4, 11.4], "r²SCAN": {"moments_and_shares": "within VASP's atomic spheres", "nearest_atoms_of_the_replaced_atom_Å": {"O": [1.86, 1.86, 1.86, 1.97, 1.97, 1.97]}, "by_charge": {"+3": {"nearest_atoms_Å": {"O": [1.72, 1.72, 1.72, 1.95, 1.96, 1.96]}, "guest_off_its_site_Å": 0.01, "largest_move_of_a_host_atom_Å": 0.16, "the_cell's_moment_μB": 0, "highest_filled_orbital": {"eV": -0.24, "percent_on_the_guest": 0}, "lowest_empty_orbital": {"eV": 0.72, "percent_on_the_guest": 69}}, "+2": {"no_atom_moved_in_this_functional": true, "nearest_atoms_Å": {"O": [1.77, 1.79, 1.82, 1.94, 1.95, 1.95]}, "guest_off_its_site_Å": 0.04, "largest_move_of_a_host_atom_Å": 0.12, "the_cell's_moment_μB": 1, "moment_on_the_guest_μB": 1.15, "highest_filled_orbital": {"eV": 0.09, "percent_on_the_guest": 51}, "lowest_empty_orbital": {"eV": 0.65, "percent_on_the_guest": 67}}, "+1": {"no_atom_moved_in_this_functional": true, "nearest_atoms_Å": {"O": [1.84, 1.85, 1.88, 1.95, 1.96, 1.97]}, "guest_off_its_site_Å": 0.03, "largest_move_of_a_host_atom_Å": 0.06, "the_cell's_moment_μB": 2, "moment_on_the_guest_μB": 1.86, "highest_filled_orbital": {"eV": 0.45, "percent_on_the_guest": 63}, "lowest_empty_orbital": {"eV": 1.3, "percent_on_the_guest": 76}}, "0": {"nearest_atoms_Å": {"O": [1.94, 1.94, 1.94, 2.0, 2.0, 2.0]}, "guest_off_its_site_Å": 0.03, "largest_move_of_a_host_atom_Å": 0.07, "the_cell's_moment_μB": 3, "moment_on_the_guest_μB": 2.63, "highest_filled_orbital": {"eV": 1.48, "percent_on_the_guest": 80}, "lowest_empty_orbital": {"eV": 5.37, "percent_on_the_guest": 78}}, "-1": {"nearest_atoms_Å": {"O": [1.97, 1.98, 2.06, 2.09, 2.1, 2.24]}, "guest_off_its_site_Å": 0.09, "largest_move_of_a_host_atom_Å": 0.25, "the_cell's_moment_μB": 4, "moment_on_the_guest_μB": 3.35, "highest_filled_orbital": {"eV": 5.5, "percent_on_the_guest": 83}, "lowest_empty_orbital": {"eV": 6.47, "percent_on_the_guest": 84}}, "-2": {"nearest_atoms_Å": {"O": [2.0, 2.0, 2.0, 2.49, 2.49, 2.49]}, "guest_off_its_site_Å": 0.51, "largest_move_of_a_host_atom_Å": 0.32, "the_cell's_moment_μB": 5, "moment_on_the_guest_μB": 3.86, "highest_filled_orbital": {"eV": 6.42, "percent_on_the_guest": 88}, "lowest_empty_orbital": {"eV": 8.2, "percent_on_the_guest": 3}}}}, "HSE06": {"moments_and_shares": "Hirshfeld's and Voronoi's, in our DFT code", "nearest_atoms_of_the_replaced_atom_Å": {"O": [1.86, 1.86, 1.86, 1.97, 1.97, 1.97]}, "by_charge": {"+2": {"nearest_atoms_Å": {"O": [1.68, 1.78, 1.81, 1.94, 1.97, 1.98]}, "guest_off_its_site_Å": 0.04, "largest_move_of_a_host_atom_Å": 0.17, "the_cell's_moment_μB": 1, "moment_on_the_guest_μB": 1.08, "highest_filled_orbital": {"eV": -0.19, "percent_on_the_guest": 2}, "lowest_empty_orbital": {"eV": 2.03, "percent_on_the_guest": 63}}, "+1": {"nearest_atoms_Å": {"O": [1.83, 1.83, 1.87, 1.95, 1.96, 1.97]}, "guest_off_its_site_Å": 0.01, "largest_move_of_a_host_atom_Å": 0.06, "the_cell's_moment_μB": 2, "moment_on_the_guest_μB": 1.86, "highest_filled_orbital": {"eV": -0.06, "percent_on_the_guest": 23}, "lowest_empty_orbital": {"eV": 2.85, "percent_on_the_guest": 73}}, "0": {"nearest_atoms_Å": {"O": [1.93, 1.93, 1.93, 1.98, 1.98, 1.98]}, "guest_off_its_site_Å": 0.04, "largest_move_of_a_host_atom_Å": 0.06, "the_cell's_moment_μB": 3, "moment_on_the_guest_μB": 2.71, "highest_filled_orbital": {"eV": 0.87, "percent_on_the_guest": 64}, "lowest_empty_orbital": {"eV": 6.97, "percent_on_the_guest": 70}}, "-1": {"no_atom_moved_in_this_functional": true, "nearest_atoms_Å": {"O": [1.97, 1.98, 2.06, 2.09, 2.1, 2.24]}, "guest_off_its_site_Å": 0.09, "largest_move_of_a_host_atom_Å": 0.25, "the_cell's_moment_μB": 4, "moment_on_the_guest_μB": 3.5, "highest_filled_orbital": {"eV": 4.8, "percent_on_the_guest": 72}, "lowest_empty_orbital": {"eV": 8.37, "percent_on_the_guest": 75}}, "-2": {"no_atom_moved_in_this_functional": true, "nearest_atoms_Å": {"O": [2.0, 2.0, 2.0, 2.49, 2.49, 2.49]}, "guest_off_its_site_Å": 0.51, "largest_move_of_a_host_atom_Å": 0.32, "the_cell's_moment_μB": 5, "moment_on_the_guest_μB": 4.19, "highest_filled_orbital": {"eV": 6.16, "percent_on_the_guest": 78}, "lowest_empty_orbital": {"eV": 9.19, "percent_on_the_guest": 2}}}}, "DD-RSH-CAM": {"moments_and_shares": "Hirshfeld's and Voronoi's, in our DFT code", "nearest_atoms_of_the_replaced_atom_Å": {"O": [1.86, 1.86, 1.86, 1.97, 1.97, 1.97]}, "by_charge": {"+2": {"nearest_atoms_Å": {"O": [1.79, 1.82, 1.88, 1.92, 1.93, 1.94]}, "guest_off_its_site_Å": 0.13, "largest_move_of_a_host_atom_Å": 0.16, "the_cell's_moment_μB": 1, "moment_on_the_guest_μB": 1.91, "highest_filled_orbital": {"eV": -0.22, "percent_on_the_guest": 0}, "lowest_empty_orbital": {"eV": 4.1, "percent_on_the_guest": 4}}, "+1": {"nearest_atoms_Å": {"O": [1.84, 1.84, 1.86, 1.94, 1.95, 1.95]}, "guest_off_its_site_Å": 0.03, "largest_move_of_a_host_atom_Å": 0.06, "the_cell's_moment_μB": 2, "moment_on_the_guest_μB": 1.91, "highest_filled_orbital": {"eV": -0.18, "percent_on_the_guest": 0}, "lowest_empty_orbital": {"eV": 5.22, "percent_on_the_guest": 76}}, "0": {"nearest_atoms_Å": {"O": [1.94, 1.94, 1.94, 1.98, 1.98, 1.98]}, "guest_off_its_site_Å": 0.04, "largest_move_of_a_host_atom_Å": 0.06, "the_cell's_moment_μB": 3, "moment_on_the_guest_μB": 2.76, "highest_filled_orbital": {"eV": -0.04, "percent_on_the_guest": 17}, "lowest_empty_orbital": {"eV": 9.85, "percent_on_the_guest": 71}}, "-1": {"nearest_atoms_Å": {"O": [1.98, 1.99, 2.07, 2.09, 2.1, 2.22]}, "guest_off_its_site_Å": 0.08, "largest_move_of_a_host_atom_Å": 0.26, "the_cell's_moment_μB": 4, "moment_on_the_guest_μB": 3.56, "highest_filled_orbital": {"eV": 4.04, "percent_on_the_guest": 67}, "lowest_empty_orbital": {"eV": 11.1, "percent_on_the_guest": 2}}, "-2": {"nearest_atoms_Å": {"O": [2.01, 2.01, 2.02, 2.48, 2.48, 2.48]}, "guest_off_its_site_Å": 0.49, "largest_move_of_a_host_atom_Å": 0.32, "the_cell's_moment_μB": 5, "moment_on_the_guest_μB": 4.29, "highest_filled_orbital": {"eV": 6.01, "percent_on_the_guest": 78}, "lowest_empty_orbital": {"eV": 11.15, "percent_on_the_guest": 2}}}}}, "structure": {"host": {"relaxed_in": "r²SCAN", "relaxed_by": "our DFT code", "cell": {"a": 4.759, "c": 12.996}, "sites": [["Al", "12c", 0, 0, 0.1481], ["O", "18e", 0.3064, 0, 0.25]], "starting_structure": "a measured one from the Crystallography Open Database"}, "defect_in_r²SCAN": {"supercell_vectors_Å": [[-4.759, -8.244, 0.0], [-9.519, 0.0, 0.0], [-4.759, -2.748, -8.664]], "the_16_nearest_atoms_from_the_guest_by_charge_Å": {"+3": [["O", 0.78, 1.3, -0.79], ["O", 0.73, -1.34, -0.79], ["O", -1.52, 0.04, -0.8], ["O", 1.44, 0.02, 1.31], ["O", -0.75, 1.23, 1.33], ["O", -0.71, -1.26, 1.32], ["Al", -0.01, 0.0, 2.74], ["Al", 2.47, 1.39, 0.52], ["Al", -0.04, -2.84, 0.52], ["Al", -2.44, 1.45, 0.52], ["O", 3.09, 0.14, -0.84], ["O", -1.67, 2.61, -0.84], ["O", -1.43, -2.75, -0.84], ["Al", 2.45, -1.36, -1.74], ["Al", -0.06, 2.8, -1.74], ["Al", -2.41, -1.45, -1.74]], "+2": [["O", 0.72, -1.36, -0.87], ["O", 0.85, 1.35, -0.83], ["O", -1.6, 0.07, -0.86], ["O", 1.45, 0.03, 1.29], ["O", -0.75, 1.24, 1.3], ["O", -0.72, -1.26, 1.3], ["Al", -0.01, 0.0, 2.69], ["Al", 2.43, 1.39, 0.46], ["Al", -0.03, -2.8, 0.48], ["Al", -2.42, 1.43, 0.46], ["O", -1.44, -2.74, -0.87], ["O", 3.09, 0.13, -0.88], ["O", -1.66, 2.63, -0.87], ["Al", -2.4, -1.41, -1.74], ["Al", -0.04, 2.78, -1.75], ["Al", 2.43, -1.35, -1.76]], "+1": [["O", -1.62, 0.1, -0.87], ["O", 0.75, -1.45, -0.87], ["O", 0.92, 1.38, -0.88], ["O", 1.46, 0.02, 1.3], ["O", -0.72, -1.27, 1.31], ["O", -0.74, 1.27, 1.31], ["Al", 0.0, 0.01, 2.67], ["Al", -0.01, -2.77, 0.46], ["Al", 2.41, 1.4, 0.45], ["Al", -2.4, 1.41, 0.46], ["O", -1.44, -2.74, -0.87], ["O", -1.65, 2.64, -0.87], ["O", 3.11, 0.13, -0.87], ["Al", -2.38, -1.4, -1.73], ["Al", 2.41, -1.35, -1.73], ["Al", -0.01, 2.77, -1.73]], "0": [["O", 0.76, -1.55, -0.89], ["O", 0.96, 1.43, -0.89], ["O", -1.72, 0.12, -0.89], ["O", 1.49, 0.02, 1.33], ["O", -0.73, -1.3, 1.33], ["O", -0.76, 1.28, 1.33], ["Al", 0.0, 0.0, 2.64], ["Al", 0.0, -2.76, 0.45], ["Al", 2.39, 1.39, 0.45], ["Al", -2.4, 1.38, 0.45], ["O", -1.46, -2.74, -0.87], ["O", 3.11, 0.11, -0.87], ["O", -1.65, 2.64, -0.87], ["Al", -2.39, -1.38, -1.72], ["Al", 2.39, -1.38, -1.72], ["Al", 0.0, 2.76, -1.72]], "-1": [["O", -1.8, 0.11, -0.8], ["O", 0.78, -1.63, -0.8], ["O", 1.06, 1.57, -0.81], ["O", 1.51, 0.01, 1.45], ["O", -0.78, 1.29, 1.47], ["O", -0.75, -1.4, 1.57], ["Al", -0.02, -0.03, 2.68], ["Al", -0.01, -2.73, 0.58], ["Al", 2.37, 1.38, 0.55], ["Al", -2.38, 1.35, 0.56], ["Al", 2.38, -1.38, -1.6], ["O", -1.65, 2.63, -0.76], ["Al", -2.4, -1.39, -1.61], ["Al", 0.01, 2.77, -1.6], ["O", 3.11, 0.11, -0.76], ["O", -1.46, -2.75, -0.75]], "-2": [["O", -1.96, 0.12, -0.37], ["O", 1.1, 1.63, -0.36], ["O", 0.88, -1.76, -0.36], ["O", -0.79, 1.33, 1.95], ["O", 1.56, 0.02, 1.94], ["O", -0.75, -1.36, 1.95], ["Al", -2.33, 1.34, 1.0], ["Al", 0.01, -2.69, 1.0], ["Al", 2.33, 1.35, 1.0], ["O", -0.73, 1.49, -2.48], ["O", -0.92, -1.39, -2.48], ["O", 1.67, -0.11, -2.48], ["Al", 0.0, 0.0, 2.99], ["Al", 0.0, 2.77, -1.17], ["Al", -2.4, -1.39, -1.17], ["Al", 2.41, -1.39, -1.17]]}}}, "notes": {"on all the methods": ["Charges from +3 to −3 were calculated, in a supercell of 80 atoms whose images lie 9.5 Å apart. There, at one mean-value k-point, away from Γ, VASP relaxed 78 defect structures with PBEsol, and then, with r²SCAN, the best at each charge that the defect held. A relaxation stops, often at its first step in the second functional, once it is predicted to gain under 4 meV more in the first or 8 meV in the second (16 after its first step), and that gain is counted. One that runs out of steps may have up to 50 meV left. The size correction (after Kumagai and Oba) uses a static permittivity of 9.4 to 11.4 by axis. Of the structures in PBEsol, 24 began from random distortions, at charges of +3, +2, +1, 0, −1 and −2. Where PBEsol left other forms near the best there, the lowest few were relaxed in r²SCAN too. Last, five in PBEsol began from the best structure of a nearby charge. That stage found no clearly lower state that is counted.", "Only the nearest neighbours are listed, so longer bonds may be left out.", "Every value leaves out spin–orbit coupling, which in r²SCAN hardly changes the host's gap.", "The host was relaxed with its symmetry kept. On a coarser k-mesh that both codes took, VASP's gap with the supercell's PAW files differs from our DFT code's in HSE06 by −0.025 eV (−0.3%), and in DD-RSH-CAM by −0.117 eV (−1.2%). The conduction-band bottom is set by our DFT code's gap, so depths below it from VASP's cells would change by as much against VASP's own.", "DD-RSH-CAM's share of exact exchange comes from the electronic permittivity in r²SCAN, and wasn't made self-consistent. Fitted to the screening in the random-phase approximation on r²SCAN's bands, its inverse range is 1.56 Å⁻¹.", "The search can still miss a lower structure. In 91 settled defects of a random sample, twelve further random starting structures at each charge that they held lowered the least energy at some Fermi level by over 0.1 eV in 11, in r²SCAN's first supercell. The median of those falls was 0.4 eV (17% of the gap), and the largest 1.9 eV. Counting unstable charges too, 27 of 424 states fell by over 0.1 eV. This record's values include no such further random structures.", "To scale any error here, 0.1 eV is 1.2% of this crystal's gap in HSE06. The tests and other runs of ours that the methods' notes cite mostly used earlier builds of the programs."], "on r²SCAN": ["At a charge of −3, HSE06's search found another spin lower, by up to 1.13 eV. That may not have been run or counted in r²SCAN, so its energy there may be too high, and a level wrong or missing.", "Aligned by the mean electrostatic potential, HSE06's valence-band top lies 0.88 eV below r²SCAN's, and its conduction-band bottom 0.07 eV above r²SCAN's, whose gap is 7.15 eV with the supercell's settings. Unless it is said below, a deep level stays put while those edges move, so its depth changes by that edge's shift.", "With r²SCAN, VASP also relaxed the states that are stable or nearly so in a larger supercell, of 190 atoms whose images lie 12.7 Å apart, and corrected them likewise. That changed their energies by −0.04 eV at +3, −0.02 eV at +2, −0.01 eV at +1, −0.01 eV at 0, −0.07 eV at −1 and −0.21 eV at −2. The results include those changes, while the structures and the relaxation that follows a capture are the first cell's. Any other charge takes the change of the nearest one that was repeated. Counting from the valence-band top, the first cell alone gave (+3/+2) at 0.34 eV; (+2/+1) at 0.84 eV; (+1/0) at 1.97 eV; (0/−1) at 6.45 eV; (−1/−2) at 7.99 eV. A still larger cell might move (−1/−2) by up to as much again, either way.", "At a charge of +3, it has 6 O at 1.72 to 1.96 Å, where Al had 6 O at 1.86 to 1.97 Å. At a charge of +2, with one unpaired electron and 82% of the atoms' spin on one Cr, it has 6 O at 1.77 to 1.95 Å, where Al had 6 O at 1.86 to 1.97 Å. At a charge of +1, with two unpaired electrons and 95% of the atoms' spin on one Cr, it has 6 O at 1.84 to 1.97 Å, where Al had 6 O at 1.86 to 1.97 Å. At a charge of 0, with three unpaired electrons and 98% of the atoms' spin on one Cr, it has 6 O at 1.94 to 2.00 Å, where Al had 6 O at 1.86 to 1.97 Å. At a charge of −1, with four unpaired electrons and 96% of the atoms' spin on one Cr, it has 6 O at 1.97 to 2.24 Å, where Al had 6 O at 1.86 to 1.97 Å.", "At a charge of +1 the defect can capture an electron from the conduction-band bottom, which frees 6.14 eV. The atoms then move, by 0.9 amu^½ Å in mass-weighted distance, and give 1.10 eV to phonons, so the emission peaks at 5.04 eV. Of that relaxation, 0.49 eV is the correction for the cell's size, mostly for the ions' polarisation beyond it. The motion and its forces are only those within the cell. By the forces that set off that motion, the phonons' mean energy is 94 meV, and so the Huang–Rhys factor is 12. That makes the band 0.75 eV wide at half its height in the cold, and 0.78 eV at 300 K. The two states' parabolas cross 5.8 eV up, which is the classical barrier to capture without light. Any error in HSE06's gap passes into these energies. Stiff modes rule the phonons' mean energy, so the Huang–Rhys factor is a lower bound. This isn't the light of a transition within Cr's own d or f shells, which wasn't calculated. In our tests of an earlier version of this method in GaN, emission peaks were 0.15 to 0.9 eV too low, or 4 to 26% of its gap.", "At a charge of +1 and −3 at least one starting structure didn't settle, or moved atoms too far out for this cell, and is left out. Where Cr has a partly filled d or f shell, its levels are less sure, since r²SCAN misplaces such a shell. That near the conduction-band bottom, and at so high a charge, (−1/−2) may not lie in the gap at all, given the error of the correction for the cell's size.", "No formation energy is given at a charge of −3, where the spin that lay lowest in PBEsol had some of its charge in a band, so that the one that was kept may be an excited state.", "O₂ is taken as no richer than at 1000 K and 1 bar, and all else is at 0 K. With the Fermi level less than 1.70 eV above the valence-band top, or less than 1.46 eV below the conduction-band bottom, its energy is below zero, so it would form until it had pushed the Fermi level back.", "The size correction reaches 2.0 eV in the first supercell, so the energy at a charge of +3 is less sure. The level (+3/+2) lies inside r²SCAN's own valence band, and would leave the gap if it moved with that edge to HSE06's. The level (+2/+1) lies inside r²SCAN's own valence band, and would leave the gap if it moved with that edge to HSE06's. By this method, the last hole at a charge of +3 and +2 is bound hardly more deeply, if at all, than one that traps itself in the perfect crystal, which gains 0.80 eV with its self-interaction avoided. So it may belong or pass to the host, and those charges may not be stable. Its structure at a charge of −2 isn't described here, and may differ by bonds that are broken or made. HSE06 often makes so wide a gap too narrow, by a few tenths of an eV or, in the widest, by over 2 eV, so levels may lie further from one edge or both than is given, and one just inside the true gap may be missed. The edges' error also passes into the formation energies of charged states, and of those with a shallow or localised carrier.", "The chemical potentials rest on energies at 0 K in r²SCAN, by our DFT code, of the elements, the host and any competing phases, each relaxed within its symmetry and searched for lower magnetic states in small cells. Those phases were picked from lists of known and predicted crystals by earlier calculations and learned potentials' estimates, so one may have been missed. Unmeasured cells that seem to be only the host with a little of the guest weren't counted.", "The formation energy depends only on the difference between the two chemical potentials, and other pairs may give the same."], "on HSE06": ["Our DFT code then relaxed the perfect cell and eight of the defect's structures in HSE06, on the same lattice. The perfect cell's atoms hardly moved. The valence-band top and the gap of 8.12 eV are HSE06's by our DFT code for the crystal's own cell, whose atoms were relaxed likewise, but on a k-mesh and with its symmetry kept. That widened the gap by 0.01 eV.", "At each structure's end our DFT code searched for a lower electronic state, with the net spin free. The atoms were held in that search, so it can miss a state that is lower only once they have moved. At a charge of −3 the state that counts is that search's, with four unpaired electrons, and lies 1.13 eV below the state with no net spin from which the search began, which is part of its gain on relaxing.", "With r²SCAN, VASP also relaxed the states that are stable or nearly so in a larger supercell, of 190 atoms whose images lie 12.7 Å apart, and corrected them likewise. That changed their energies by −0.04 eV at +3, −0.02 eV at +2, −0.01 eV at +1, −0.01 eV at 0, −0.07 eV at −1 and −0.21 eV at −2. HSE06 wasn't run in that cell, and its energies at those charges are given the same changes. A still larger cell might move a level by up to as much again, either way. Any other charge takes the change of the nearest one that was repeated.", "As the Fermi level rises through the gap, the defect's charge goes from +2 to +1, then 0, then −1, then −2. (+2/+1) lies 0.21 eV above the valence-band top and 7.91 eV below the conduction-band bottom. (+1/0) lies 1.50 eV above the valence-band top and 6.62 eV below the conduction-band bottom. (0/−1) lies 5.93 eV above the valence-band top and 2.19 eV below the conduction-band bottom. (−1/−2) lies 7.78 eV above the valence-band top and 0.34 eV below the conduction-band bottom.", "Counting from the valence-band top, the study from r²SCAN's energies, in HSE06's gap of 8.11 eV on r²SCAN's structure, has (+3/+2) at 0.36 eV; (+2/+1) at 0.86 eV; (+1/0) at 1.97 eV; (0/−1) at 6.38 eV; (−1/−2) at 7.85 eV.", "At a charge of +2, with one unpaired electron and 84% of the atoms' spin on one Cr, it has 6 O at 1.68 to 1.98 Å, where Al had 6 O at 1.86 to 1.97 Å. At a charge of +1, with two unpaired electrons and 92% of the atoms' spin on one Cr, it has 6 O at 1.83 to 1.97 Å, where Al had 6 O at 1.86 to 1.97 Å. At a charge of 0, with three unpaired electrons and 90% of the atoms' spin on one Cr, it has 6 O at 1.93 to 1.98 Å, where Al had 6 O at 1.86 to 1.97 Å. At a charge of −1, with four unpaired electrons and 88% of the atoms' spin on one Cr, it has 6 O at 1.97 to 2.24 Å, where Al had 6 O at 1.86 to 1.97 Å. At a charge of −2, with five unpaired electrons and 84% of the atoms' spin on one Cr, it has 3 O at 2.00 Å, where Al had 6 O at 1.86 to 1.97 Å (of which 3 O are now 2.49 Å away), and lies 0.5 Å off the site.", "The defect's own relaxation in HSE06 gained 0.13 eV at +3, 0.09 eV at +2, 0.01 eV at +1, 0.01 eV at 0, 0.00 eV at −1, 0.00 eV at −2 and 1.16 eV at −3.", "At a charge of −1 the defect can capture a hole from the valence-band top, which frees 5.93 eV. The atoms then move, by 1.7 amu^½ Å in mass-weighted distance, and give 1.66 eV to phonons, so the emission peaks at 4.27 eV. Of that relaxation, 0.50 eV is the correction for the cell's size, mostly for the ions' polarisation beyond it. The motion and its forces are only those within the cell. By the forces that set off that motion, the phonons' mean energy is 78 meV, and so the Huang–Rhys factor is 21. That makes the band 0.85 eV wide at half its height in the cold, and 0.89 eV at 300 K. The two states' parabolas cross 2.8 eV up, which is the classical barrier to capture without light. Any error in HSE06's gap passes into these energies. Stiff modes rule the phonons' mean energy, so the Huang–Rhys factor is a lower bound. This isn't the light of a transition within Cr's own d or f shells, which wasn't calculated. This hybrid's light, as it's calculated here, wasn't checked against measurement.", "At a charge of +1 and −3 at least one starting structure didn't settle, or moved atoms too far out for this cell, and is left out. Where Cr has a partly filled d or f shell, its levels are less sure, since its starting structures and spins come from semilocal functionals, and a hybrid too can misplace such a shell. That near the valence-band top, and at so high a charge, (+2/+1) may not lie in the gap at all, given the error of the correction for the cell's size.", "In the study in r²SCAN, the last hole at a charge of +2 is bound hardly more deeply, if at all, than one that traps itself in the perfect crystal, which gains 0.80 eV with its self-interaction avoided. So it may belong or pass to the host, and that charge may not be stable. HSE06 often makes so wide a gap too narrow, by a few tenths of an eV or, in the widest, by over 2 eV, so levels may lie further from one edge or both than is given, and one just inside the true gap may be missed."], "on DD-RSH-CAM": ["Our DFT code then relaxed the perfect cell and eight of the defect's structures in DD-RSH-CAM, on the same lattice. The perfect cell's atoms hardly moved. The valence-band top and the gap of 9.99 eV are DD-RSH-CAM's by our DFT code for the crystal's own cell, whose atoms were relaxed likewise, but on a k-mesh and with its symmetry kept. That widened the gap by 0.01 eV. DD-RSH-CAM's share of exact exchange falls from 100% at short range to 32% at long range, which is the inverse of the crystal's electronic permittivity, and is half way between at 0.3 Å.", "At each structure's end our DFT code searched for a lower electronic state, with the net spin free. The atoms were held in that search, so it can miss a state that is lower only once they have moved. At a charge of −3 the state that counts is that search's, with four unpaired electrons, and lies 2.10 eV below the state with no net spin from which the search began, which is part of its gain on relaxing.", "With r²SCAN, VASP also relaxed the states that are stable or nearly so in a larger supercell, of 190 atoms whose images lie 12.7 Å apart, and corrected them likewise. That changed their energies by −0.04 eV at +3, −0.02 eV at +2, −0.01 eV at +1, −0.01 eV at 0, −0.07 eV at −1 and −0.21 eV at −2. DD-RSH-CAM wasn't run in that cell, and its energies at those charges are given the same changes. A still larger cell might move a level by up to as much again, either way. Any other charge takes the change of the nearest one that was repeated.", "As the Fermi level rises through the gap, the defect's charge goes from +2 to +1, then 0, then −1, then −2. (+2/+1) lies 0.95 eV above the valence-band top and 9.04 eV below the conduction-band bottom. (+1/0) lies 1.91 eV above the valence-band top and 8.08 eV below the conduction-band bottom. (0/−1) lies 6.92 eV above the valence-band top and 3.07 eV below the conduction-band bottom. (−1/−2) lies 9.37 eV above the valence-band top and 0.62 eV below the conduction-band bottom.", "Counting from the valence-band top, the study from r²SCAN's energies, in HSE06's gap of 8.1 eV, has (+3/+2) at 0.36 eV; (+2/+1) at 0.86 eV; (+1/0) at 1.97 eV; (0/−1) at 6.38 eV; (−1/−2) at 7.85 eV. That puts (+3/+2) 7.75 eV, (+2/+1) 7.25 eV, (+1/0) 6.14 eV, (0/−1) 1.73 eV and (−1/−2) 0.26 eV below HSE06's conduction-band bottom.", "At a charge of +2, with one unpaired electron and 91% of the atoms' spin on one Cr and one O, it has 6 O at 1.79 to 1.94 Å, where Al had 6 O at 1.86 to 1.97 Å. At a charge of +1, with two unpaired electrons and 95% of the atoms' spin on one Cr, it has 6 O at 1.84 to 1.95 Å, where Al had 6 O at 1.86 to 1.97 Å. At a charge of 0, with three unpaired electrons and 92% of the atoms' spin on one Cr, it has 6 O at 1.94 to 1.98 Å, where Al had 6 O at 1.86 to 1.97 Å. At a charge of −1, with four unpaired electrons and 89% of the atoms' spin on one Cr, it has 6 O at 1.98 to 2.22 Å, where Al had 6 O at 1.86 to 1.97 Å. At a charge of −2, with five unpaired electrons and 86% of the atoms' spin on one Cr, it has 3 O at 2.01 Å, where Al had 6 O at 1.86 to 1.97 Å (of which 3 O are now 2.48 Å away), and lies 0.5 Å off the site.", "The defect's own relaxation in DD-RSH-CAM gained 0.39 eV at +3, 0.61 eV at +2, 0.03 eV at +1, 0.01 eV at 0, 0.01 eV at −1, 0.02 eV at −2 and 2.35 eV at −3.", "At a charge of −1 the defect can capture a hole from the valence-band top, which frees 6.92 eV. The atoms then move, by 1.7 amu^½ Å in mass-weighted distance, and give 1.71 eV to phonons, so the emission peaks at 5.21 eV. Of that relaxation, 0.52 eV is the correction for the cell's size, mostly for the ions' polarisation beyond it. The motion and its forces are only those within the cell. By the forces that set off that motion, the phonons' mean energy is 80 meV, and so the Huang–Rhys factor is 21. That makes the band 0.87 eV wide at half its height in the cold, and 0.91 eV at 300 K. The two states' parabolas cross 4.0 eV up, which is the classical barrier to capture without light. Any error in DD-RSH-CAM's gap passes into these energies. Stiff modes rule the phonons' mean energy, so the Huang–Rhys factor is a lower bound. This isn't the light of a transition within Cr's own d or f shells, which wasn't calculated. This hybrid's light, as it's calculated here, wasn't checked against measurement.", "At a charge of +1 and −3 at least one starting structure didn't settle, or moved atoms too far out for this cell, and is left out. Where Cr has a partly filled d or f shell, its levels are less sure, since its starting structures and spins come from semilocal functionals, and a hybrid too can misplace such a shell.", "In the study in r²SCAN, the last hole at a charge of +2 is bound hardly more deeply, if at all, than one that traps itself in the perfect crystal, which gains 0.80 eV with its self-interaction avoided. So it may belong or pass to the host, and that charge may not be stable. In our tests on oxides of Zn, Cd or main-group metals, DD-RSH-CAM's gap was usually wider than the measured one, in nine of them by 0.7 eV on average. So this gap may be too wide, and levels may lie nearer one edge or both than is given.", "The search can miss holes that are trapped on separate anions, and the hybrid was given a further start for them only where its notes say so, on one choice of atoms. So a state with several holes may lie lower than any here, by some tenths of an eV or more, which would move or add levels on the valence band's side."]}, "run_times": ["HSE06 single point, with a search for lower states, in our DFT code (80 atoms): 145 s on 8 vCPUs (AMD EPYC).", "HSE06 relaxation, with a search for lower states, in our DFT code (80 atoms): 60 s on 8 vCPUs (AMD EPYC).", "HSE06 band edges of the host in our DFT code (10 atoms): 10 s on 16 vCPUs (AMD EPYC).", "HSE06 relaxation of the host's own cell in our DFT code (10 atoms): 27 s on 8 vCPUs (Intel Xeon).", "HSE06 band edges of the host in our DFT code (10 atoms): 23 s on 8 vCPUs (AMD EPYC).", "HSE06 relaxation, with a search for lower states, in our DFT code, 8 runs (80 atoms): 14 to 30 s each on one H200.", "DD-RSH-CAM single point, with a search for lower states, in our DFT code (80 atoms): 190 s on 8 vCPUs (AMD EPYC).", "DD-RSH-CAM relaxation, with a search for lower states, in our DFT code (80 atoms): 142 s on 8 vCPUs (AMD EPYC).", "DD-RSH-CAM band edges of the host in our DFT code (10 atoms): 16 s on 16 vCPUs (AMD EPYC).", "DD-RSH-CAM relaxation of the host's own cell in our DFT code (10 atoms): 128 s on 8 vCPUs (Intel Xeon).", "DD-RSH-CAM band edges of the host in our DFT code (10 atoms): 110 s on 8 vCPUs (Intel Xeon).", "DD-RSH-CAM relaxation, with a search for lower states, in our DFT code, 8 runs (80 atoms): 26 to 50 s each on one H200.", "HSE06 single point, with a search for lower states, in our DFT code (80 atoms): 11 s on one H200.", "DD-RSH-CAM single point, with a search for lower states, in our DFT code (80 atoms): 22 s on one H200.", "HSE06 single point of a reference in our DFT code, 2 runs (1 to 2 atoms): 11 to 29 s each on 8 vCPUs (AMD EPYC).", "r²SCAN single point, with a search for lower states, in our DFT code, 7 runs (80 atoms): 42 to 139 s each on 8 vCPUs (AMD EPYC, Intel Xeon).", "r²SCAN single point of a reference in our DFT code, 2 runs (1 to 2 atoms): 3 to 8 s each on 8 vCPUs (AMD EPYC).", "G₀W₀ of the host in our DFT code (10 atoms): 29 s on 16 vCPUs (Intel Xeon).", "G₀W₀ of a doped supercell in our DFT code (80 atoms): 43 s on 16 vCPUs (Intel Xeon)."]}